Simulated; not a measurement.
{"formula": "Mg5Cu6Zn", "space_group": "Immm", "property": "Bader charges", "method": {"name": "r²SCAN, with Bader's analysis of the density", "program": "our DFT code", "known_error": "In our tests on over 100 crystals, our DFT code's and VASP's mean charges of an element differed by 0.01 e in the median, and by about 0.3 e at most, in perchlorates, where our DFT code's match a calculation with all the electrons."}, "notes": ["Sites are numbered by element in the order of the structure's list, and are given only where an element's atoms differ by 0.05 e or more.", "A Bader charge is not an oxidation state: in a salt it's usually smaller, and in an alloy it also counts how the atoms share the space.", "Our own script averages the atoms' charges, and gives any maximum of the density on a bond between two like atoms of a non-metal or metalloid to those atoms.", "Electrons between the atoms, as in an electride, count as an atom's unless the density has a maximum there."], "values": {"mean_charges_e": {"Mg": 1.55, "Cu": -1.29, "Zn": -0.03}, "charges_of_unlike_sites_e": {"Cu1": -1.04, "Cu2": -1.42}, "mean_basin_volumes_Å3": {"Mg": 5.8, "Cu": 22.2, "Zn": 14.1}}, "structure": {"cell": {"a": 4.373, "b": 6.154, "c": 13.096}, "sites": [["Mg", "2a", 0, 0, 0], ["Mg", "4i", 0, 0, 0.3239], ["Mg", "4j", 0.5, 0, 0.1639], ["Cu", "4h", 0, 0.2223, 0.5], ["Cu", "8l", 0, 0.2662, 0.1572], ["Zn", "2d", 0.5, 0, 0.5]], "relaxed_in": "r²SCAN", "starting_structure": "a calculated one from the Alexandria database"}, "ground_state": {"method": "r²SCAN", "program": "our DFT code", "energy_above_hull_meV_per_atom": 73, "magnetic_order": "none"}, "run_times": {"this_property": ["Our DFT code, r²SCAN single point with Bader charges (12 atoms, 480 k-points): 25 s on 4 vCPUs (AMD EPYC)."]}}